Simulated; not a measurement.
{"formula": "GeSe", "space_group": "Pmmn", "property": "electronic permittivity and Born charges", "method": {"name": "HSE06 perturbation theory, with the ions held, on the structure from r²SCAN", "program": "dft", "known_error": "In our tests of HSE06 on 19 crystals without moments, the electronic permittivity was typically 2% from the measured one, and at worst 35% too low."}, "notes": ["The indices and the reflectance, at normal incidence, hold well below the gap and above the vibrations, and the polarisability is by Clausius and Mossotti's relation. A single permittivity is a mean over directions, and the single index and the reflectance follow from the mean electronic permittivity. The principal indices are listed lowest first, and the birefringence is their spread.", "Tensors have x along a and y in the plane of a and b, and a Born tensor is that of the atom at its site's listed position, with a row for each direction of the field."], "caution": "Some of these results are doubtful; see the notes after them.", "structure": {"origin_choice": 2, "cell": {"a": 3.895, "b": 5.701, "c": 4.275}, "sites": [["Ge", "2a", 0.25, 0.25, 0.1815], ["Se", "2b", 0.25, 0.75, 0.2195]], "relaxed_in": "r²SCAN", "starting_structure": "a calculated one from the Alexandria database"}, "values": {"electronic_permittivity": 21.9, "refractive_index": 4.68, "principal_refractive_indices": [3.931, 4.314, 5.614], "birefringence": 1.682, "reflectance_below_the_gap": 0.419, "electronic_polarisability_Å3_per_formula_unit": 9.91, "electronic_permittivity_tensor": [[18.6, 0, 0], [0, 31.5, 0], [0, 0, 15.5]], "born_charges_e": [{"site": "Ge", "mean": 4.39, "tensor": [[4.45, 0, 0], [0, 6.29, 0], [0, 0, 2.43]]}, {"site": "Se", "mean": -4.39, "tensor": [[-4.45, 0, 0], [0, -6.29, 0], [0, 0, -2.43]]}]}, "measured": ["Measured on GeSe (Pnma): refractive index 4.25 (at 589 nm)."], "ground_state": {"method": "r²SCAN", "program": "dft", "energy_above_hull_meV_per_atom": 85, "magnetic_order": "none"}, "notes_on_the_results": {"notes": ["The field's first k-mesh was too coarse, so HSE06's response is from a finer one.", "Light that passes straight through the layers has indices of 4.314 and 5.614, which differ by 1.300.", "Where the gap without exact exchange is narrow or closed, as it is here, HSE06's electronic permittivity can be far off.", "The structure's stability wasn't tested in HSE06. In r²SCAN a vibration at Γ is imaginary, at 100i cm⁻¹.", "The remaining notes are on the crystal's structure and ground state.", "Another structure of this formula, one from Alexandria in space group R-3m, lies 82 meV per atom below the crystal.", "Another structure of this formula, a measured one (COD 1528768) in space group Pnma, lies 49 meV per atom below the crystal.", "In r²SCAN, a gap as narrow as this crystal's is often half the real one, or less."]}, "run_times": {"this_property": ["HSE06 single point (4 atoms, 90 k-points): 9 s on 16 vCPUs (Intel Xeon).", "HSE06 DFPT permittivity and Born charges with their ground state, 2 runs (4 atoms): 33 min (90 k-points, 1,680-point k-mesh for the field's response in a reduced basis, 48-point k-mesh for the exact exchange in that response) and 54 min (400 k-points, 2,160-point k-mesh for the field's response in a reduced basis, 6,048-point k-mesh for the sum of the electric susceptibility, 4×4×4 k-mesh for the exact exchange in that response) on 32 vCPUs (Intel Xeon).", "Together these used 46 vCPU-hours."]}}